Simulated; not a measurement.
{"material": "amorphous Si₈₃Zr₁₇ oxynitride with 16% N", "nominal_atomic_percent": {"N": 10.39, "O": 54.55, "Si": 29.1, "Zr": 5.96}, "how_its_cells_were_made": "The learned potential PET-MAD-S 1.6 cooled 6 melts of about 98 atoms (starting temperature 4000 to 4500 K) at 88 to 99 K/ps, with its pressure corrected to DFT's, to 45% of their starting temperature, and then to 300 K in a few ps. VASP, in r²SCAN+rVV10 without spin, then relaxed each glass's atoms and volume at 0 K. Springs kept the hot anions from pairing. So fast a quench leaves more disorder than a real glass has, and the composition may really crystallise or unmix.", "cell": "Number 6 of 6. One cell's values scatter about the glass's.", "atoms_in_the_cell": {"N": 10, "O": 53, "Si": 28, "Zr": 6}, "structure": {"method": "A learned potential's quench, last relaxed in r²SCAN+rVV10 by our DFT code.", "cubic_cell_side_angstrom": 11.04, "positions_angstrom": {"N": [[4.48, 1.53, 0.92], [6.4, 7.97, 2.67], [5.43, 0.58, 7.02], [8.78, 10.47, 9.78], [9.49, 6.12, 2.36], [6.41, 10.3, 0.63], [4.16, 2.84, 6.7], [2.44, 0.62, 6.82], [6.83, 5.35, 3.42], [7.76, 1.75, 8.42]], "O": [[0.07, 1.1, 5.02], [2.4, 10.89, 1.52], [2.72, 6.24, 0.34], [8.27, 7.85, 4.81], [10.39, 9.98, 3.66], [4.66, 4.42, 4.59], [6.21, 0.57, 2.87], [1.03, 5.09, 3.15], [0.16, 4.24, 0.9], [4.65, 6.16, 1.9], [4.29, 9.86, 3.08], [10.45, 8.3, 9.46], [9.68, 5.61, 5.86], [4.3, 0.81, 4.74], [10.08, 1.87, 0.87], [0.52, 6.95, 1.34], [10.8, 5.98, 8.21], [4.51, 4.16, 0.3], [0.82, 2.51, 2.75], [7.31, 1.73, 0.73], [2.26, 3.46, 4.88], [8.68, 3.52, 10.45], [7.35, 5.56, 0.76], [3.26, 9.09, 6.06], [5.11, 6.48, 10.25], [4.72, 7.03, 4.35], [8.36, 6.81, 8.86], [6.28, 9.57, 9.05], [5.75, 7.85, 6.93], [3.02, 0.05, 10.09], [1.75, 2.06, 0.33], [2.07, 8.63, 10.74], [6.36, 9.84, 4.72], [6.78, 3.02, 5.17], [10.22, 9.27, 0.84], [7.58, 8.29, 0.03], [8.51, 3.62, 2.09], [2.09, 9.36, 8.29], [3.11, 3.57, 2.38], [9.73, 7.97, 6.91], [5.68, 3.14, 2.6], [8.21, 9.41, 2.61], [1.88, 10.4, 3.96], [0.47, 10.59, 10.02], [10.82, 7.52, 4.4], [2.36, 8.36, 2.25], [0.43, 3.74, 6.84], [0.65, 9.85, 6.11], [10.3, 0.95, 7.93], [3.27, 5.47, 6.5], [8.21, 10.47, 7.12], [6.77, 4.16, 8.77], [9.16, 3.98, 7.88]], "Si": [[0.45, 2.63, 1.17], [7.04, 8.94, 1.45], [10.33, 4.82, 7.16], [1.81, 3.67, 3.34], [9.83, 7.29, 8.39], [7.28, 9.77, 10.25], [5.61, 6.54, 3.11], [6.07, 0.81, 1.26], [2.93, 0.91, 0.43], [7.32, 8.74, 3.89], [0.42, 10.59, 4.65], [2.12, 9.98, 6.79], [10.21, 9.67, 10.33], [2.72, 9.88, 2.72], [11.01, 5.49, 1.96], [4.26, 5.76, 0.39], [5.24, 10.86, 3.91], [3.55, 4.08, 5.74], [8.08, 5.21, 2.2], [3.97, 1.17, 6.35], [8.18, 3.28, 8.93], [8.63, 2.65, 0.81], [6.08, 3.9, 4.0], [9.7, 7.21, 5.48], [1.93, 9.92, 9.78], [1.97, 7.56, 0.87], [4.43, 3.14, 1.57], [8.81, 0.41, 8.29]], "Zr": [[10.17, 8.31, 2.6], [4.09, 7.28, 6.14], [6.37, 9.79, 7.1], [6.23, 2.47, 7.05], [0.62, 1.76, 6.75], [6.99, 5.91, 9.94]]}}, "density": {"method": "The volume that VASP's r²SCAN+rVV10 gave after the learned potential's quench.", "known_error": "It was 4% from the measured density (root mean square) in 45 oxide glasses and dense films.", "g_per_cm3": 2.86}, "thermal_conductivity": {"method": "Calculated by the harmonic theory of Allen and Feldman, in r²SCAN+rVV10 without spin, by our plane-wave PAW DFT code. That relaxed the cell's atoms again at its volume, to 0.003 eV/Å, and found its force constants by perturbation theory, at 500 eV and Γ. They were interpolated to 4×4×4 wavevectors, with the long-ranged forces of the Born charges. A mode's diffusivity sums its couplings to the others by the heat flux, and we gave that sum's delta function a Gaussian's standard deviation of 1.6 meV, which is four spacings of the lower half of the modes. The modes have Bose–Einstein statistics, and the structure is frozen at every temperature. Anharmonicity, the long free paths of sound waves, any electrons' heat and a film's interfaces are left out.", "known_error": "It usually reads low, and it failed its check on films. For about 55 bulk oxide glasses at room temperature, it gave a median 0.8 of the measured value, and 0.65 to 1.1 for eight in ten. About a quarter of those were measured as diffusivities, which we multiplied by our own heat capacities. For 19 oxide and nitride films the median was 0.8 too, but that range was 0.5 to 1.6, and it predicted the changes between one laboratory's films no better than assuming none. In–Zn and In–Ga–Zn oxides read 0.45 to 0.75, and no oxide of Hf or Zr could be checked. Other temperatures are nearly unchecked, and the cold values can be much lower still, as Si₃N₄'s was at 100 K.", "at_300_k_w_per_m_k": 0.782, "along_x_y_and_z_at_300_k_w_per_m_k": [0.737, 0.835, 0.775], "by_temperature_w_per_m_k": {"100 K": 0.381, "150 K": 0.533, "200 K": 0.641, "250 K": 0.721, "300 K": 0.782, "400 K": 0.869, "500 K": 0.924, "600 K": 0.96}}, "dielectric_response": {"method": "Perturbation theory in r²SCAN+rVV10 by our DFT code, on a shifted 2×2×2 mesh, with the ions' part from the harmonic modes at Γ. One soft mode can dominate that part in a cell.", "known_error": "These weren't themselves checked against measurements. In 356 oxide cells both constants were a median 2% above those of a method in VASP, whose static constant erred by about 25% against measured oxides. That one was 1.6 to 1.8 times too high for five of nine films with much La or Zr, and only 0.4 to 0.6 of the four highest measured constants, those of Nb₂O₅, SrTa₂O₆, LaLuO₃ and a bismuth borate.", "electronic_dielectric_constant": 2.77, "static_dielectric_constant": 6.39, "mean_born_charges_e": {"N": -2.22, "O": -1.81, "Si": 3.29, "Zr": 4.35}}, "run_times": ["r²SCAN+rVV10 relaxation, perturbation theory with a field and Allen–Feldman sums in our DFT code (97 atoms): 481 s on 16 vCPUs (AMD EPYC)."]}